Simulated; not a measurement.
{"formula": "Ba3MgTaNbO9", "space_group": "P3m1", "property": "dielectric response", "method": {"name": "r²SCAN perturbation theory, at 0 K", "program": "dft", "known_error": "In our tests against measurements, in r²SCAN, electronic permittivities under 5, in transition metals' compounds, were typically 10% off (4 crystals), and static ones from 20 to 40 were 16% off (20, mostly measured at room temperature)."}, "notes": ["The indices and the reflectance, at normal incidence, hold well below the gap and above the vibrations, and the polarisability is by Clausius and Mossotti's relation. A single permittivity is a mean over directions, and the single index and the reflectance follow from the mean electronic permittivity. The principal indices are listed lowest first, and the birefringence is their spread.", "Tensors have x along a and y in the plane of a and b, and a Born tensor is that of the atom at its site's listed position, with a row for each direction of the field. An element's sites are numbered in the structure's order.", "The listed frequencies are harmonic, at Γ and transverse, with each degenerate set given once. Stability away from Γ wasn't calculated.", "The static permittivity is for a cell that keeps its shape, so it leaves out any part from a piezoelectric strain.", "The values leave out spin–orbit coupling.", "The remaining notes are on the crystal's structure and ground state.", "In a wide-gap oxide of Ti, V, Nb, Ta, Mo or W, the gap in r²SCAN is typically 0 to 15% below the measured edge of absorption, by our tests."], "values": {"static_permittivity": 32.0, "electronic_permittivity": 4.37, "ionic_permittivity": 27.6, "refractive_index": 2.09, "principal_refractive_indices": [2.071, 2.099, 2.099], "birefringence": 0.029, "reflectance_below_the_gap": 0.124, "electronic_polarisability_Å3_per_formula_unit": 26.0, "static_permittivity_tensor": [[35.6, 0, 0], [0, 35.6, 0], [0, 0, 24.6]], "electronic_permittivity_tensor": [[4.41, 0, 0], [0, 4.41, 0], [0, 0, 4.29]], "born_charges_e": [{"site": "Ba1", "mean": 2.72, "tensor": [[3.04, 0, 0], [0, 3.04, 0], [0, 0, 2.09]]}, {"site": "Ba2", "mean": 2.78, "tensor": [[2.63, 0, 0], [0, 2.63, 0], [0, 0, 3.08]]}, {"site": "Ba3", "mean": 2.78, "tensor": [[2.63, 0, 0], [0, 2.63, 0], [0, 0, 3.08]]}, {"site": "Mg", "mean": 2.81, "tensor": [[2.76, 0, 0], [0, 2.76, 0], [0, 0, 2.91]]}, {"site": "Ta", "mean": 6.47, "tensor": [[6.64, 0, 0], [0, 6.64, 0], [0, 0, 6.14]]}, {"site": "Nb", "mean": 6.39, "tensor": [[6.62, 0, 0], [0, 6.62, 0], [0, 0, 5.94]]}, {"site": "O1", "mean": -2.55, "tensor": [[-2.82, 0.45, -0.54], [0.45, -2.3, 0.31], [-0.68, 0.39, -2.54]]}, {"site": "O2", "mean": -2.91, "tensor": [[-3.54, 0.96, -1.43], [0.96, -2.43, 0.82], [-1.11, 0.64, -2.76]]}, {"site": "O3", "mean": -2.53, "tensor": [[-2.86, 0.51, -0.61], [0.51, -2.27, 0.35], [-0.68, 0.39, -2.45]]}], "infrared_active_frequencies_cm-1": [100, 101, 103, 112, 135, 136, 166, 171, 205, 234, 262, 278, 279, 313, 321, 382, 407, 429, 435, 498, 566, 568, 620, 784, 802], "permittivity_that_each_adds": [0.29, 0.07, 0.05, 0.0, 5.26, 2.38, 0.66, 0.82, 12.0, 0.64, 0.54, 2.99, 0.39, 0.45, 0.05, 0.0, 0.01, 0.02, 0.01, 0.27, 0.33, 0.01, 0.34, 0.0, 0.0], "other_optical_frequencies_cm-1": [168, 181, 261], "highest_polar_longitudinal_frequency_cm-1": 803}, "structure": {"cell": {"a": 5.783, "c": 7.101}, "sites": [["Ba", "1a", 0, 0, 0], ["Ba", "1b", "1/3", "2/3", 0.3362], ["Ba", "1c", "2/3", "1/3", 0.667], ["Mg", "1a", 0, 0, 0.5028], ["Ta", "1b", "1/3", "2/3", 0.8237], ["Nb", "1c", "2/3", "1/3", 0.1797], ["O", "3d", 0.1718, 0.8282, 0.6748], ["O", "3d", 0.4993, 0.5007, 0.9996], ["O", "3d", 0.8282, 0.1718, 0.3249]], "relaxed_in": "r²SCAN", "starting_structure": "a calculated one from the Materials Project"}, "ground_state": {"method": "r²SCAN", "program": "dft", "energy_above_hull_meV_per_atom": 0, "magnetic_order": "none"}, "notes_on_the_results": {"notes": ["Of the 27.6 that the ions add to the mean permittivity, 12.0 comes from the vibration at 205 cm⁻¹ (kinetic energy 68% O, 17% Ta and 13% Nb), 5.26 from that at 135 cm⁻¹ (54% Ba, 22% O and 19% Ta) and 2.99 from that at 278 cm⁻¹ (41% O, 34% Mg and 23% Nb). The lowest vibration that adds 0.1 or more is at 100 cm⁻¹ (92% Ba), and adds 0.29. The polar vibrations' mean frequency, weighted by what each adds and taken over inverse squares, is 178 cm⁻¹.", "The lowest optical vibration's kinetic energy is 92% Ba, and the highest one's 99% O."]}, "run_times": {"this_property": ["r²SCAN DFPT Γ-point phonons, permittivity and Born charges with their ground state (15 atoms, 4×4×4 k-mesh, further k-points of its own for the field's response): 3.1 min on 4 vCPUs (Intel Xeon Platinum 8259CL)."]}}